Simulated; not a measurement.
{"formula": "Ti2AlSb3", "space_group": "P-4m2", "property": "electric field gradients and quadrupole couplings", "method": {"name": "r²SCAN", "program": "dft", "known_error": "In our tests on 74 crystals, 83 quadrupole couplings of various elements lay typically 10% from the measured ones, and within 25% four times in five, though small ones can be far off."}, "notes": ["The gradients are for atoms at rest. Vzz is the tensor's principal value of largest size. A coupling is the size of eQVzz/h, for the isotope's tabulated quadrupole moment Q (Stone, IAEA, INDC(NDS)-0833, 2021). A site's number counts its element's sites in the structure's order.", "Spin–orbit coupling is left out, which can move the gradients at and beside Sb. In our tests it moved some heavy elements' by next to nothing, and Bi's in Bi₂Se₃ by over half."], "caution": "Some of these results are doubtful; see the notes after them.", "structure": {"cell": {"a": 3.825, "c": 8.348}, "sites": [["Ti", "2g", 0, 0.5, 0.2601], ["Al", "1a", 0, 0, 0], ["Sb", "1b", 0.5, 0.5, 0], ["Sb", "2g", 0, 0.5, 0.6183]], "relaxed_in": "r²SCAN", "starting_structure": "a calculated one, made by putting other elements into a structure from the Materials Project or the Crystallography Open Database and relaxing it with the learned potential PET-OMat"}, "values": {"sites": {"Ti": {"Vzz_1e21_V_per_m2": 1.48, "asymmetry": 0.63, "isotope": "49Ti", "quadrupole_coupling_size_MHz": 8.82, "highest_NQR_line_MHz": 1.81}, "Al": {"Vzz_1e21_V_per_m2": -2.61, "asymmetry": 0.0, "isotope": "27Al", "quadrupole_coupling_size_MHz": 9.26, "highest_NQR_line_MHz": 2.78}, "Sb1": {"Vzz_1e21_V_per_m2": -9.51, "asymmetry": 0.0, "Vzz_axis": "along c", "isotope": "121Sb", "quadrupole_coupling_size_MHz": 125, "highest_NQR_line_MHz": 37.5}, "Sb2": {"Vzz_1e21_V_per_m2": 6.25, "asymmetry": 0.56, "Vzz_axis": "along c (towards a neighbouring Ti)", "isotope": "121Sb", "quadrupole_coupling_size_MHz": 82.0, "highest_NQR_line_MHz": 23.4}}}, "ground_state": {"method": "r²SCAN", "program": "dft", "energy_above_hull_meV_per_atom": 57, "magnetic_order": "none"}, "notes_on_the_results": {"notes": ["By Löwdin's projections, Sb1's p orbital along the axis of Vzz holds 1.31 electrons, and the two across it 1.12 each on average; Sb2's p orbital along the axis of Vzz holds 1.15 electrons, and the two across it 1.19 each on average. These counts move charge from anions to cations, so they compare only between sites with like neighbours, and to about 0.03 electron. In our tests an imbalance of under 0.2 electron followed the gradient poorly.", "At Ti and Al, a coarser mesh of k-points may change the gradient by up to a quarter, or by 0.04 × 10²¹ V/m² where it is small."]}, "run_times": {"this_property": ["r²SCAN single point with electric field gradients (6 atoms, 3,150 k-points): 15 s on 16 vCPUs (AMD EPYC).", "r²SCAN single point with electric field gradients (6 atoms, 1,440 k-points): 25 s on 4 vCPUs (AMD EPYC).", "r²SCAN single point (6 atoms, 726 k-points): 16 s on 4 vCPUs (AMD EPYC).", "Together these used 6.7 vCPU-minutes."]}}